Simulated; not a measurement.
{"formula": "Y2SiSe", "space_group": "I4_1/amd", "property": "orbital make-up of the electronic states", "method": {"name": "r²SCAN, with Löwdin's projections of the states", "program": "our DFT code", "known_error": "In our tests on 61 crystals, our DFT code and VASP agreed within 0.05 eV on a centre and 1 point on a share nine times in ten, but another choice of orbitals often changes a share by 10 to 60% of itself, and typically moves a centre by 0.1 eV, or by 0.3 for an early metal's d and 0.7 for a metal's p."}, "notes": ["Our DFT code projects the states on free atoms' orbitals, made orthogonal by Löwdin's method, and our own script averages over energy, so counts and shares are approximate.", "A shell's centre is the mean energy of the middle 80% of its filled states, over all its element's atoms, and its marks are the means around their 10% and 90% points. Its count includes its share of the bonds, so a formally empty shell has one too.", "Energies are from the Fermi level, and states are counted down to −17 eV. A shell may have gaps between its marks, so its centre is a mean and needn't be a level. Weight in a distant band can pull a mark far out, and the centre too.", "Densities of states are of both spins, and are converged to about 5%, except beside narrow peaks and in dips. Those at the Fermi level are averaged over about 0.1 eV, so beside a steep edge they take in its tail.", "The rest of the states lies in shells that aren't named, such as most elements' outer s, or in no orbital, as between the atoms. Most metals' empty p shells aren't projected on, so their neighbours' counts and shares take in part of that weight.", "The d shell of Y is wide enough to take in part of the neighbours' states, so its weight in the filled states and at the Fermi level can be too high.", "These states are calculated without spin–orbit coupling, which would split Se 4p."], "structure": {"origin_choice": 2, "cell": {"a": 5.81, "c": 11.712}, "sites": [["Y", "8e", 0, 0.25, 0.1197], ["Si", "4a", 0, 0.75, 0.125], ["Se", "4b", 0, 0.25, 0.375]], "relaxed_in": "r²SCAN", "starting_structure": "a calculated one from the Alexandria database"}, "values": {"filled_shells": {"Y 4d": {"electrons_per_atom": 2.0, "centre_eV": -2.56, "lower_mark_eV": null, "upper_mark_eV": -0.6}, "Si 3p": {"electrons_per_atom": 3.3, "centre_eV": -1.31, "lower_mark_eV": -2.7, "upper_mark_eV": -0.5}, "Se 4p": {"electrons_per_atom": 4.6, "centre_eV": -4.03, "lower_mark_eV": -4.8, "upper_mark_eV": -2.9}}, "states_at_the_fermi_level_per_eV_per_atom": 0.13, "mean_states_per_eV_per_atom_in_ranges_from_the_fermi_level": {"−1.5 to 0 eV": 0.65, "−0.3 to 0 eV": 0.16, "0 to 0.3 eV": 0.12, "0 to 1.5 eV": 0.24}, "shares_at_the_fermi_level_percent": {"Y 4d": 53, "Si 3p": 36, "Se 4p": 7, "the rest": 4}, "states_at_the_fermi_level_per_eV_per_atom_of_its_element": {"Y 4d": 0.14, "Si 3p": 0.19, "Se 4p": 0.038}}, "ground_state": {"method": "r²SCAN", "program": "our DFT code", "energy_above_hull_meV_per_atom": 12, "magnetic_order": "none"}, "notes_on_the_results": {"notes": ["Part of Y 4d lies far down, among the s bands, which pull its lower mark down to −7.6 eV, so that isn't given as a value.", "Within 1.5 eV of the Fermi level the density of states, per eV and atom and averaged over about 0.1 eV, is highest (0.97) at −1.05 eV. It stays above half of that from −2.18 to −0.43 eV, which reaches beyond those 1.5 eV. Within 1.5 eV of the Fermi level it is lowest (0.11) at +0.15 eV."]}, "run_times": {"this_property": ["Our DFT code, r²SCAN single point with density of states (8 atoms, 7×7×7 k-mesh, 13×13×13 k-mesh for the density of states): 13 s on 16 vCPUs (AMD EPYC)."]}}